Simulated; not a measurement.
{"formula": "C13H8Br3CuN2O", "space_group": "Pc", "property": "relaxed structure and formation energy", "method": {"name": "r²SCAN+rVV10", "program": "dft", "known_error": "On molecular and organic crystals with hydrogen in our tests, none with a Hubbard U, it put 14 formation energies 0.1 eV per atom below their measured enthalpies, and made volumes 5% too small, on average. Its competing phases and elements may have used any of our builds. Put on one zero, their energies agreed within 0.13 meV per atom in nine of ten, but about one magnetic run in fifty ended in another state."}, "notes": ["The hull is built from a list of measured and predicted phases of these elements, in the same method. Most of those were relaxed by a learned potential and then loosely by DFT, which in a few left the potential's cell as it was.", "In our tests the cohesive energies of 22 transition metals missed by 0.4 eV per atom on average, and a compound carries its elements' errors in proportion.", "The formation energy leaves out zero-point energy, which matters with so much hydrogen, and in our tests those of compounds rich in N–H bonds lay 0.06 to 0.19 eV per atom below their measured enthalpies.", "An organic compound can lie far above the hull and still keep, since its bonds change only over high barriers.", "The groups are judged by their atoms' distances, and leave out bonds to metals.", "A label such as N1 counts that element's sites, in the structure's order.", "The formation energy is relative to N₂ molecules, H₂ molecules, fcc Cu, graphite, O₂ molecules and solid Br₂.", "Our list of phases has no other structure of this formula, so none was compared.", "r²SCAN binds monovalent Cu in halides too weakly against divalent Cu and the metal, by 0.3 to 0.5 eV for each Cu atom in our tests against measurement. So it makes the real CuCl, CuBr and CuI unstable, and halides with less Cu too stable.", "r²SCAN+rVV10 puts Cu's and Ag's filled d levels too high, so such a compound's gap is typically 0.6 to 1.1 eV too narrow, and can close."], "structure": {"cell": {"a": 3.948, "b": 14.382, "c": 12.097, "beta": 102.14}, "sites": [["N", "2a", 0, 0.0359, 0], ["N", "2a", 0.0917, 0.3309, 0.3016], ["H", "2a", 0.1388, 0.4272, 0.5808], ["H", "2a", 0.4878, 0.3208, -0.0063], ["H", "2a", 0.5716, 0.3432, 0.7252], ["H", "2a", 0.5969, 0.4326, 0.464], ["H", "2a", 0.7632, 0.1588, 0.299], ["H", "2a", 0.8035, 0.4126, 0.9116], ["H", "2a", 0.876, 0.0411, 0.9184], ["H", "2a", 0.9824, 0.0247, 0.5406], ["Cu", "2a", 0.1579, 0.2551, 0.4352], ["C", "2a", 0.14, 0.4565, 0.1943], ["C", "2a", 0.2095, 0.1046, 0.0489], ["C", "2a", 0.2407, 0.4574, 0.6631], ["C", "2a", 0.2583, 0.4165, 0.3001], ["C", "2a", 0.2529, 0.1881, 0.9921], ["C", "2a", 0.401, 0.099, 0.1616], ["C", "2a", 0.4805, 0.4109, 0.7452], ["C", "2a", 0.467, 0.2585, 0.0416], ["C", "2a", 0.4984, 0.4633, 0.3817], ["C", "2a", 0.6084, 0.4502, 0.8517], ["C", "2a", 0.621, 0.1678, 0.2125], ["C", "2a", 0.6584, 0.2493, 0.1527], ["C", "2a", 0.8887, 0.3226, 0.2006], ["O", "2a", 0.9072, 0.3967, 0.1316], ["Br", "2a", 0.0097, 0.2035, 0.8405], ["Br", "2a", 0.3415, 0.01, 0.7432], ["Br", "2a", 0.7243, 0.2088, 0.5345]], "relaxed_in": "r²SCAN+rVV10", "before_relaxation": {"source": "a measured one from the Crystallography Open Database", "space_group": "Pc", "cell": {"a": 4.043, "b": 14.545, "c": 12.342, "beta": 103.14}, "sites": [["N", "2a", 0, 0.0375, 0], ["N", "2a", 0.0814, 0.3269, 0.3007], ["H", "2a", 0.1465, 0.4369, 0.599], ["H", "2a", 0.4775, 0.3105, 0.0048], ["H", "2a", 0.5252, 0.3574, 0.7379], ["H", "2a", 0.5679, 0.4307, 0.453], ["H", "2a", 0.7346, 0.1587, 0.2841], ["H", "2a", 0.7544, 0.4242, 0.9074], ["H", "2a", 0.8859, 0.0437, 0.9325], ["H", "2a", 0.9812, 0.012, 0.5362], ["Cu", "2a", 0.1552, 0.2503, 0.4379], ["C", "2a", 0.1269, 0.4529, 0.1999], ["C", "2a", 0.208, 0.1054, 0.0489], ["C", "2a", 0.2301, 0.4618, 0.6693], ["C", "2a", 0.2422, 0.4124, 0.3017], ["C", "2a", 0.2477, 0.187, 0.994], ["C", "2a", 0.3979, 0.0992, 0.1609], ["C", "2a", 0.4576, 0.4166, 0.7518], ["C", "2a", 0.4601, 0.2568, 0.0441], ["C", "2a", 0.4831, 0.4571, 0.3836], ["C", "2a", 0.5911, 0.456, 0.8557], ["C", "2a", 0.6122, 0.1665, 0.2112], ["C", "2a", 0.6497, 0.2475, 0.1538], ["C", "2a", 0.8779, 0.3199, 0.2027], ["O", "2a", 0.8942, 0.3939, 0.1349], ["Br", "2a", 0.0072, 0.2028, 0.8446], ["Br", "2a", 0.3416, 0.0087, 0.7406], ["Br", "2a", 0.7245, 0.209, 0.5335]]}}, "values": {"formation_energy_eV_per_atom": -0.07, "energy_above_hull_meV_per_atom": 287, "cohesive_energy_eV_per_atom": 5.07, "band_gap_eV": 1.55, "gap_is_direct": true, "least_direct_gap_eV": 1.55, "density_g_per_cm3": 2.53, "volume_Å3_per_atom": 11.99, "magnetic_order": "none", "covalent_groups_of_non_metals_per_formula_unit": {"C13H8Br2N2O": 1}, "dimensions_of_bonding": 1, "is_polar": true, "nearest_neighbours_Å": {"N–H": 1.01, "H–C": 1.08, "N–C": 1.32, "C–C": 1.37, "C–O": 1.37, "C–Br": 1.89, "N–Cu": 1.92, "Cu–Br": 2.38}, "neighbours": {"N1": "2 H at 1.01 Å (118° apart) and 1 C at 1.34 Å", "N2": "2 C at 1.32 and 1.40 Å (105° apart) and 1 Cu at 1.92 Å", "H1, H2, H3, H4, H5 and H6": "1 C at 1.08 to 1.09 Å", "H7": "1 N at 1.01 Å, facing 1 Br at 2.70 Å (N–H···Br 154°)", "H8": "1 N at 1.01 Å, facing 1 Br at 2.83 Å (N–H···Br 149°)", "Cu": "1 N at 1.92 Å and 2 Br at 2.38 and 2.40 Å [CuNBr₂ trigonal plane]", "C1": "1 O at 1.37 Å and 2 C at 1.38 and 1.39 Å", "C2 and C4": "1 N at 1.34 to 1.40 Å and 2 C at 1.39 to 1.42 Å", "C3, C7, C8, C9, C10 and C11": "1 H at 1.08 to 1.09 Å and 2 C at 1.37 to 1.40 Å (C–C–C 115 to 122°)", "C5 and C6": "2 C at 1.37 to 1.42 Å (123° apart) and 1 Br at 1.89 to 1.90 Å", "C12": "3 C (2 at 1.40 and 1 at 1.43 Å)", "C13": "1 N at 1.32 Å, 1 O at 1.37 Å and 1 C at 1.43 Å", "O": "2 C at 1.37 Å (106° apart)", "Br1 and Br2": "1 C at 1.89 to 1.90 Å", "Br3": "2 Cu at 2.38 and 2.40 Å (111° apart)"}, "shortest_distances_of_other_pairs_Å": {"Cu–Cu": 3.95}, "lowest_mixture_of_other_formulas": [{"formula": "C", "share_of_atoms": 0.446}, {"formula": "NH4Br", "space_group": "P-43m", "share_of_atoms": 0.429, "formation_energy_eV_per_atom": -0.6, "structure_is_from": "the Materials Project"}, {"formula": "Cu3Br4", "space_group": "P-43m", "share_of_atoms": 0.062, "formation_energy_eV_per_atom": -0.405, "structure_is_from": "OQMD"}, {"formula": "CO2", "space_group": "Pa-3", "share_of_atoms": 0.054, "formation_energy_eV_per_atom": -1.384, "structure_is_from": "the Materials Project"}, {"formula": "Cu", "share_of_atoms": 0.009}], "energy_above_that_mixture_meV_per_atom": 287}, "measured": ["Measured at an unlisted temperature: a = 4.043 Å, b = 14.545 Å, c = 12.342 Å and β = 103.14° (Wang et al., Dalton transactions, 2015; COD 7034965). The relaxed volume is 5.0% smaller. In the measured cell, the relaxed fractional coordinates put every atom but H within 0.13 Å of its measured place, and every H within 0.31 Å. A measured place of H is often rough, above all where it was found with X-rays, which hardly see H and put it too near the atom that it is bonded to."], "notes_on_the_results": {"notes": ["DFT reaches this structure both by itself and after a learned potential has taken the relaxation's first steps. No distortion of lower symmetry was looked for, except any that an order of spins or orbitals brings, so the crystal may be unstable against one.", "Through its 1 N and 2 Br, Cu shares corners with 2 Cu (Cu–Br–Cu 111°). That count leaves out C and O.", "The strongest bonds, judged by their lengths, form chains, and the shortest contact between those is H–H at 2.19 Å. Between atoms other than H it is Br–Br at 3.39 Å.", "No moments survive from a start with parallel spins.", "The band gap is direct, at the zone-boundary point k = (0, 0.5, 0). The valence bands are as high at Γ, to within 0.01 eV. Here k is in the reciprocal axes of the conventional cell."]}, "run_times": {"relaxation_and_ground_state": ["The learned potential PET-MAD, first guess at the structure, which DFT may not use (56 atoms): 56 s on 4 vCPUs (AMD EPYC).", "r²SCAN+rVV10 single point, 2 runs (56 atoms, spin-polarised): 29 s (12 k-points) and 34 s (20 k-points) on 16 vCPUs (AMD EPYC).", "r²SCAN+rVV10 relaxation, 4 runs (56 atoms): from 23 s (16 k-points, 2 steps) to 66 s (12 k-points, 13 steps) on 16 vCPUs (AMD EPYC), summing to 3.2 min.", "r²SCAN+rVV10 single point with band energies, 2 runs (56 atoms, 16 k-points): 30 s (bands at 27 k-points) and 82 s (bands at 86 k-points) on 16 vCPUs (AMD EPYC).", "Together these used 1.7 vCPU-hours."]}}